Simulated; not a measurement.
{"formula": "Cs3NaV2Br9", "space_group": "C2/m", "property": "band gap", "method": {"name": "HSE06, without phonons or spin–orbit coupling", "program": "dft", "known_error": "In our tests on 44 magnetic insulators of 3d metals, HSE06 missed the measured gap, mostly an edge of absorption, by 0.7 eV on average, and was usually too wide."}, "notes": ["Whether the gap is direct is judged in the zone of the magnetic cell, which is twice as large as the crystal's primitive cell and folds its bands.", "HSE06 can hold up moments and open a false gap in a compound that is really a metal, as many with one d electron or a mixed valence are.", "The remaining notes are on the crystal's structure and ground state.", "r²SCAN+U+rVV10 can choose the wrong magnetic order, or give one to a crystal that really has none.", "With a U, an order of the d orbitals can distort a crystal far more than it really does."], "caution": "Some of these results are doubtful; see the notes after them.", "values": {"band_gap_eV": 0.83, "gap_type": "direct", "least_direct_gap_eV": 0.83, "sizes_of_the_largest_moments_within_atomic_spheres_μB": {"V": 2.5}}, "structure": {"cell": {"a": 13.07, "b": 7.619, "c": 9.347, "beta": 90.5}, "sites": [["Cs", "2a", 0, 0, 0], ["Cs", "4i", 0.3328, 0, 0.3395], ["Na", "2c", 0, 0, 0.5], ["V", "4i", 0.335, 0, 0.8352], ["Br", "2b", 0, 0.5, 0], ["Br", "4e", 0.25, 0.25, 0], ["Br", "4i", 0.1742, 0, 0.6828], ["Br", "8j", 0.0866, 0.2606, 0.3193]], "relaxed_in": "r²SCAN+U+rVV10 (U = 1 eV on V)", "starting_structure": "a calculated one from the Alexandria database"}, "ground_state": {"method": "r²SCAN+U+rVV10", "program": "dft", "energy_above_hull_meV_per_atom": 41, "band_gap_eV": 0.1, "magnetic_order": "antiferromagnetic"}, "notes_on_the_results": {"notes": ["HSE06's state is the lower of two that were found with the d or f orbitals filled differently, by 6 meV per atom.", "The remaining notes are on the crystal's structure and ground state.", "The crystal's relaxation began in space group P-3m1 with 15 atoms in the primitive cell, and didn't keep that symmetry."]}, "run_times": {"this_property": ["HSE06 single point with band energies, 3 runs (30 atoms, 9 k-points, bands at 7 k-points, spin-polarised): 1.8 to 4.0 min each on 32 vCPUs (Intel Xeon), summing to 9.6 min.", "PBEsol+U single point, 2 runs (30 atoms, 4 k-points, spin-polarised): 30 to 32 s each on 4 vCPUs (Intel Xeon).", "PBEsol+U search for the lowest filling of the orbitals (30 atoms, 4 k-points, spin-polarised, light settings): 3.6 min on 16 vCPUs (AMD EPYC).", "Together these used 6.1 vCPU-hours."]}}